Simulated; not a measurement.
{"formula": "Na2MoO4", "space_group": "Fd-3m", "property": "large polarons", "method": {"name": "r²SCAN, by Fröhlich's model and Feynman's solution of it, from the band masses, the Born charges and the vibrations at Γ", "program": "dft", "known_error": "In our tests on six simple semiconductors and halides, the electrons' coupling lay within 20% of the value that follows from measurements in five (listed by Devreese, arXiv:cond-mat/0004497) and was half of it in CuCl (whose measured phonon we took from memory), and holes, edges of d or f bands and compounds of Pb, Bi or Po weren't tested."}, "notes": ["Masses are in electron masses, at the polar phonons' energy from each band edge, and α is the Fröhlich coupling. The model leaves out short-range forces, which can trap a carrier whatever its α.", "Here k is in the reciprocal vectors of the cell that is given.", "The remaining notes are on the crystal's structure and ground state.", "In a wide-gap oxide of Ti, V, Nb, Ta, Mo or W, the gap in r²SCAN is typically 0 to 15% below the measured edge of absorption, by our tests."], "values": {"electron_frohlich_coupling": 8.13, "electron_polaron_binding_meV": null, "electron_polaron_mass_m_e": null, "hole_frohlich_coupling": 8.03, "hole_polaron_binding_meV": null, "hole_polaron_mass_m_e": null, "mean_longitudinal_polar_phonon_meV": 54}, "structure": {"origin_choice": 2, "cell": {"a": 9.067}, "sites": [["Na", "16c", 0, 0, 0], ["Mo", "8b", 0.375, 0.375, 0.375], ["O", "32e", 0.2621, 0.2621, 0.2621]], "relaxed_in": "r²SCAN", "starting_structure": "a measured one from the Crystallography Open Database"}, "ground_state": {"method": "r²SCAN", "program": "dft", "energy_above_hull_meV_per_atom": 0, "magnetic_order": "none"}, "notes_on_the_results": {"notes": ["ε∞ is 2.81 and ε₀ is 5.94, and 1/ε∞ − 1/ε₀, as a mean over directions, is 0.188. The longitudinal polar modes that screen most lie between 33 and 114 meV. One mean stands for them only roughly.", "Electrons, at a point near k = (0.48, 0, 0): the conductivity mass is 8.1, and α uses ⟨√m⟩² = 7.0. Summed over the polar modes, α is 8.13, and with a mean phonon of 54 meV the length √(ħ/2mω) is 3.2 Å. The polaron is bound by 540 meV, and its mass is 320. The polaron's binding and mass count as no value, since so strongly coupled a carrier may well trap itself and hop, which a large polaron's model doesn't describe. At Γ the conduction bands are within 0.02 eV of this edge, which a parabola with that conductivity mass wouldn't be, so the electrons' values are rough.", "Holes, at Γ: the conductivity mass is 9.0, and α uses ⟨√m⟩² = 6.8, over 6 bands. Summed over the polar modes, α is 8.03, and with a mean phonon of 54 meV the length √(ħ/2mω) is 3.2 Å. The polaron is bound by 530 meV, and its mass is 290. The bands' mixing, which is left out, would make the polaron heavier. By direction and band, the masses run from about 1.1 to 12 or more, so one mass stands for them only roughly. The polaron's binding and mass count as no value, since so strongly coupled a carrier may well trap itself and hop, which a large polaron's model doesn't describe. Many carriers would lie further from the edge than the band was followed, so the conductivity mass and the polaron's mass are rough. Another valley at X, 0.06 eV further from the gap, is left out.", "Each band within 0.12 eV of an edge is calculated out to 0.4 Å⁻¹ from it, and interpolated smoothly between the calculated directions. The conductivity mass is from the carriers' mean squared speed in those bands, by Boltzmann's weights. Their kT is set to two fifths of the phonons' energy, so that a parabolic band's current would be carried at that energy.", "For the coupling and the range of masses, a band is taken as a parabola in each direction, which understates α and the polaron's mass where it flattens further out. Where it doesn't reach the phonons' energy, the parabola is fitted where it comes nearest to that, and is rough. In the coupling, a split-off band counts by its Boltzmann factor at 300 K, or is left out if it's over 0.04 eV away and flat in some direction. A polaron's mass is the conductivity mass times the factor that Feynman's whole solution gives for the ellipsoid that best fits its band."]}, "run_times": {"this_property": ["r²SCAN DFPT Γ-point phonons, permittivity and Born charges with their ground state (14 atoms, 4×4×4 k-mesh, further k-points of its own for the field's response): 13 s on 16 vCPUs (AMD EPYC).", "r²SCAN single point with band energies, 5 runs (14 atoms, 4×4×4 k-mesh): from 5 s (bands at 1 k-point) to 10 s (bands at 49 k-points) on 4 vCPUs (AMD EPYC), summing to 37 s.", "r²SCAN single point with band energies, 7 runs (14 atoms, 4×4×4 k-mesh): from 4 s to 12 s (both of those: bands at 5 k-points) on 4 vCPUs (Intel Xeon), summing to 58 s.", "Together these used 9.8 vCPU-minutes."]}}